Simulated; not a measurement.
{"material": "amorphous SiO₂/largely crystalline HfO₂ with an oxide layer of 75% Ge and 25% B", "family": "dipole layers between amorphous silica and largely crystalline hafnia", "design": {"dopant": "Ge", "codopant": "B", "share": 25}, "added_cations_1e14_per_cm2": {"B": 1.81, "Ge": 5.44}, "method": "Learned potentials made this structure. NEP89 quenched the two films, and PET-MAD relaxed them, and then, with every mass set to 25 u, melted the middle of the stack at 5000 K, held it at 3200 K for 4.5 ps, cooled it to 1400 K in 9 ps and then to 100 K, and relaxed it. r²SCAN at 500 eV (PAW, Γ point, dipole correction) then relaxed it for up to 12 steps, towards 0.12 eV/Å. Atoms tagged 0 stayed where the potentials put them, and those tagged 2 moved as one body. The undoped stacks' and crystalline oxides' values were calculated beforehand in the DFT code, with the same PAW files. A threshold shift is the vacuum step of a blank, which is the same stack with a layer of HfO₂, less this stack's.", "check_against_measurements": "This method missed its check: for six elements, differences between mean shifts were 0.32 V off, where 0.25 was allowed and predicting no change gives 0.44. That supports a large change's direction, and not its size. The other quantities are unchecked. No measured shift was compared for B. No measured shift was compared for Ge.", "limits": "There is no silicon channel, gate metal or fixed charge, and the layer was put at the interface by hand. The potentials have no explicit long-range electrostatics. PET-MAD's energies favour large dipoles more than r²SCAN's do, so it probably exaggerates differences between layers. The slab's free faces can set its gap. The melt's height is fixed by an assumed volume for each oxide, which the added thickness mostly repeats.", "note": "This is one small glass. Its step scatters from glass to glass by 0.6 to 1.2 V, depending on the layer, so only the mean of many is a prediction. A state's shares are as the DFT code divides it among the atoms, and another division would give other shares.", "zero_of_the_shifts": "The blank only adds HfO₂ to HfO₂, which should shift nothing, yet its vacuum step lies 0.26 ± 0.05 V from that of the stack with no layer, for an unknown cause. So the zero of these shifts is unsure by about that much, and those from the blank were mostly more negative than the measured ones. This layer's mean shift is negative from the blank and positive from the stack with no layer, so the calculation doesn't show which way it moves a threshold.", "threshold_shift_of_all_cells_V": {"mean": -0.161, "standard_error": 0.087, "cells": 124, "mean_from_the_stack_with_no_layer": 0.099}, "r2SCAN": {"vacuum_step_hafnia_less_silica_eV": -1.987, "slab_gap_eV": 4.133, "highest_filled_state_shares": {"O": 0.95, "Si": 0.0, "Hf": 0.03, "Ge": 0.01, "B": 0.01}, "lowest_empty_state_shares": {"O": 0.53, "Si": 0.01, "Hf": 0.19, "Ge": 0.26, "B": 0.0}, "threshold_shift_V": 0.327, "largest_force_left_eV_per_angstrom": 0.109, "dopants": {"B": {"effective_coordination_number": 2.87, "oxygen_bond_angstrom": 1.377, "share_of_its_oxygens_on_Si": 0.17, "share_of_its_oxygens_on_Hf": 0.67}, "Ge": {"effective_coordination_number": 4.25, "oxygen_bond_angstrom": 1.798, "share_of_its_oxygens_on_Si": 0.24, "share_of_its_oxygens_on_Hf": 0.52}}, "Si_O_Si_bridges": 45, "oxygens_on_one_Si": 6, "O_O_bonds": 0}, "structure_from_the_learned_potentials": {"cell_angstrom": [10.5, 10.5, 29.0], "elements": "O O O O O O Si O O O O Si O Si O O O O O O Si Si O O O Si O O Si Si O O Si O O O Si Si O O O Si O Si O Si O O O O O Si Si Si O O Si Si O Si O Si O Si O O O Si O O O Si O Hf Hf O O Hf O Hf Hf O O Hf O O Hf O O O O O Hf Hf Hf O O O O O O Hf O Hf O O O Hf O Hf O Hf Hf Hf O O Hf O O O O O O Hf O O O O O O O O Hf O O O Hf Hf O O Hf Hf O O O O O Ge O O O O Ge B Ge Ge Ge O Ge O O O O O O O B", "tags": "01110010100100101010101110010100001011001011010001100111001001001101110112221122112222222111111122212222122211122111112121111222112112212122211111111111111111111111111", "positions_angstrom": [[5.513, 0.102, 5.572], [9.796, 0.614, 9.875], [10.483, 6.439, 12.118], [6.108, 6.881, 10.447], [1.048, 9.253, 6.335], [4.401, 6.578, 8.46], [4.32, 3.619, 9.697], [0.268, 1.223, 5.53], [5.927, 1.337, 12.412], [9.171, 1.807, 7.517], [7.974, 6.078, 5.402], [4.469, 2.01, 12.301], [6.774, 4.021, 6.381], [9.333, 6.546, 8.144], [8.326, 0.475, 11.961], [2.059, 8.61, 8.649], [9.612, 8.815, 11.174], [5.366, 3.629, 8.462], [9.299, 6.647, 9.763], [2.837, 3.448, 9.022], [5.155, 7.665, 9.399], [8.251, 4.642, 6.181], [4.548, 4.878, 10.693], [8.098, 6.915, 12.297], [3.87, 5.36, 15.067], [6.03, 10.327, 8.586], [4.247, 4.987, 6.418], [6.422, 0.011, 10.162], [10.263, 1.562, 8.669], [2.566, 8.738, 10.161], [8.074, 7.434, 7.589], [4.642, 2.486, 6.163], [9.298, 1.867, 5.897], [9.106, 3.44, 5.459], [0.44, 0.378, 12.301], [2.879, 0.58, 6.071], [6.769, 0.128, 11.75], [1.487, 6.141, 11.678], [4.71, 0.629, 8.045], [7.489, 8.835, 5.476], [3.188, 1.06, 12.652], [4.408, 0.924, 6.455], [1.973, 7.535, 11.034], [1.876, 0.874, 11.706], [7.22, 0.104, 7.532], [3.582, 6.353, 13.824], [5.75, 8.758, 8.349], [9.016, 5.047, 7.57], [2.831, 7.26, 6.515], [1.644, 2.364, 11.138], [2.213, 10.232, 10.622], [1.318, 0.357, 6.451], [1.547, 7.996, 7.241], [1.512, 3.472, 9.975], [2.347, 5.74, 12.971], [1.443, 4.95, 10.592], [7.268, 7.373, 6.156], [4.265, 6.544, 6.838], [6.399, 9.505, 12.884], [5.257, 3.793, 6.85], [1.049, 0.831, 7.988], [5.609, 5.767, 11.557], [5.643, 7.14, 6.196], [7.098, 10.354, 5.92], [4.431, 2.379, 10.733], [4.157, 8.566, 10.294], [0.276, 7.023, 7.524], [9.701, 10.417, 11.338], [9.882, 0.078, 17.575], [0.194, 3.053, 9.156], [8.124, 0.929, 5.258], [9.323, 7.216, 11.305], [2.406, 3.952, 16.384], [0.431, 1.888, 23.311], [0.432, 7.143, 23.309], [5.684, 3.042, 23.732], [2.059, 10.019, 19.541], [5.484, 3.589, 18.344], [9.185, 8.293, 23.734], [9.182, 9.728, 22.205], [9.282, 3.618, 18.325], [9.03, 4.741, 20.002], [2.176, 8.291, 23.735], [7.431, 7.145, 23.314], [7.431, 0.639, 21.724], [3.931, 0.639, 21.722], [2.182, 4.477, 22.212], [5.682, 8.292, 23.742], [9.182, 5.851, 23.683], [3.987, 4.997, 18.213], [5.73, 10.043, 20.124], [4.395, 10.412, 17.979], [5.601, 8.899, 18.224], [0.332, 0.98, 19.47], [7.39, 0.914, 19.635], [9.221, 9.988, 20.04], [7.435, 3.365, 21.918], [3.932, 5.89, 21.727], [0.435, 5.882, 21.73], [0.393, 4.983, 18.242], [0.433, 3.356, 21.92], [3.931, 7.141, 23.314], [5.679, 0.601, 23.679], [2.18, 9.726, 22.204], [5.758, 2.091, 19.729], [0.431, 8.606, 21.911], [2.184, 5.849, 23.684], [5.683, 4.482, 22.208], [4.589, 3.153, 13.458], [3.911, 0.958, 19.558], [7.585, 2.254, 17.779], [5.681, 9.73, 22.21], [9.185, 4.48, 22.211], [7.424, 6.135, 19.607], [5.346, 8.258, 16.337], [5.833, 7.325, 19.605], [2.108, 3.63, 18.387], [5.764, 4.765, 20.064], [2.18, 3.038, 23.74], [2.035, 2.006, 19.858], [3.932, 3.364, 21.923], [7.925, 7.21, 17.604], [2.203, 4.823, 20.098], [3.922, 6.287, 19.687], [9.297, 2.441, 15.391], [9.18, 0.598, 23.678], [3.932, 8.613, 21.925], [0.431, 0.632, 21.726], [4.776, 3.51, 16.202], [7.712, 9.948, 15.336], [7.43, 5.891, 21.73], [3.242, 7.823, 14.385], [8.416, 0.967, 16.396], [9.182, 3.04, 23.737], [5.68, 5.85, 23.682], [9.092, 4.579, 16.303], [7.432, 1.895, 23.307], [0.422, 6.318, 19.689], [7.431, 8.613, 21.923], [2.18, 0.596, 23.676], [3.93, 1.891, 23.308], [9.132, 8.787, 18.366], [0.389, 2.471, 18.014], [0.487, 7.979, 18.199], [9.133, 4.347, 13.875], [7.135, 4.912, 17.849], [3.809, 2.486, 18.267], [7.851, 5.564, 13.478], [2.117, 7.352, 19.928], [6.792, 4.573, 14.929], [3.788, 7.868, 18.396], [7.874, 6.739, 14.875], [3.822, 8.856, 15.679], [3.58, 4.311, 15.895], [6.23, 10.31, 14.48], [2.182, 8.627, 18.388], [7.742, 5.837, 16.357], [9.1, 7.332, 19.871], [5.76, 3.167, 14.768], [2.367, 9.13, 16.652], [4.837, 6.472, 12.8], [7.397, 10.028, 18.064], [4.535, 10.298, 14.899], [9.128, 2.08, 19.807], [6.744, 4.821, 12.251], [6.58, 1.615, 15.036], [9.184, 3.772, 15.113]]}, "structure_after_r2SCAN": {"cell_angstrom": [10.5, 10.5, 29.0], "elements": "O O O O O O Si O O O O Si O Si O O O O O O Si Si O O O Si O O Si Si O O Si O O O Si Si O O O Si O Si O Si O O O O O Si Si Si O O Si Si O Si O Si O Si O O O Si O O O Si O Hf Hf O O Hf O Hf Hf O O Hf O O Hf O O O O O Hf Hf Hf O O O O O O Hf O Hf O O O Hf O Hf O Hf Hf Hf O O Hf O O O O O O Hf O O O O O O O O Hf O O O Hf Hf O O Hf Hf O O O O O Ge O O O O Ge B Ge Ge Ge O Ge O O O O O O O B", "tags": "01110010100100101010101110010100001011001011010001100111001001001101110112221122112222222111111122212222122211122111112121111222112112212122211111111111111111111111111", "positions_angstrom": [[5.513, 0.102, 5.572], [9.771, 0.656, 9.894], [10.484, 6.49, 12.131], [6.076, 6.888, 10.422], [1.048, 9.253, 6.335], [4.401, 6.578, 8.46], [4.311, 3.617, 9.676], [0.268, 1.223, 5.53], [5.899, 1.33, 12.401], [9.171, 1.807, 7.517], [7.974, 6.078, 5.402], [4.441, 2.0, 12.239], [6.774, 4.021, 6.381], [9.333, 6.546, 8.144], [8.29, 0.448, 11.985], [2.059, 8.61, 8.649], [9.62, 8.845, 11.143], [5.366, 3.629, 8.462], [9.333, 6.652, 9.752], [2.837, 3.448, 9.022], [5.127, 7.685, 9.389], [8.251, 4.642, 6.181], [4.48, 4.883, 10.669], [8.078, 6.932, 12.185], [3.801, 5.415, 15.017], [6.03, 10.327, 8.586], [4.247, 4.987, 6.418], [6.428, 0.034, 10.142], [10.263, 1.562, 8.669], [2.55, 8.754, 10.158], [8.074, 7.434, 7.589], [4.642, 2.486, 6.163], [9.298, 1.867, 5.897], [9.106, 3.44, 5.459], [0.412, 0.409, 12.308], [2.879, 0.58, 6.071], [6.737, 0.117, 11.727], [1.458, 6.14, 11.625], [4.71, 0.629, 8.045], [7.489, 8.835, 5.476], [3.164, 1.062, 12.59], [4.408, 0.924, 6.455], [1.974, 7.538, 11.019], [1.834, 0.896, 11.676], [7.22, 0.104, 7.532], [3.526, 6.355, 13.733], [5.75, 8.758, 8.349], [9.016, 5.047, 7.57], [2.831, 7.26, 6.515], [1.617, 2.392, 11.118], [2.153, 10.241, 10.6], [1.318, 0.357, 6.451], [1.547, 7.996, 7.241], [1.493, 3.49, 9.942], [2.348, 5.664, 12.869], [1.36, 4.982, 10.51], [7.268, 7.373, 6.156], [4.265, 6.544, 6.838], [6.288, 9.461, 12.782], [5.257, 3.793, 6.85], [1.049, 0.831, 7.988], [5.558, 5.768, 11.503], [5.643, 7.14, 6.196], [7.098, 10.354, 5.92], [4.456, 2.36, 10.677], [4.145, 8.604, 10.286], [0.276, 7.023, 7.524], [9.677, 10.442, 11.344], [9.739, 0.039, 17.392], [0.191, 3.06, 9.118], [8.124, 0.929, 5.258], [9.346, 7.25, 11.27], [2.277, 3.921, 16.174], [0.239, 1.872, 23.086], [0.24, 7.127, 23.084], [5.492, 3.025, 23.508], [1.884, 9.983, 19.335], [5.312, 3.562, 18.162], [8.993, 8.276, 23.509], [8.99, 9.712, 21.98], [9.122, 3.586, 18.13], [8.845, 4.725, 19.789], [1.984, 8.274, 23.51], [7.239, 7.128, 23.089], [7.239, 0.622, 21.5], [3.738, 0.622, 21.498], [1.989, 4.461, 21.988], [5.49, 8.276, 23.517], [8.99, 5.834, 23.458], [3.814, 4.982, 17.992], [5.54, 10.02, 19.901], [4.205, 10.394, 17.766], [5.419, 8.889, 18.025], [0.156, 0.946, 19.247], [7.229, 0.889, 19.414], [9.034, 9.959, 19.824], [7.243, 3.349, 21.693], [3.739, 5.874, 21.502], [0.242, 5.865, 21.505], [0.224, 4.96, 18.039], [0.241, 3.339, 21.695], [3.739, 7.125, 23.089], [5.486, 0.584, 23.454], [1.988, 9.71, 21.979], [5.599, 2.057, 19.519], [0.239, 8.589, 21.686], [1.992, 5.832, 23.459], [5.491, 4.465, 21.983], [4.534, 3.185, 13.35], [3.732, 0.937, 19.345], [7.462, 2.211, 17.583], [5.489, 9.713, 21.985], [8.993, 4.463, 21.986], [7.251, 6.116, 19.388], [5.202, 8.329, 16.102], [5.657, 7.303, 19.376], [1.93, 3.6, 18.162], [5.569, 4.753, 19.857], [1.987, 3.021, 23.516], [1.846, 1.977, 19.64], [3.74, 3.348, 21.698], [7.777, 7.141, 17.406], [2.03, 4.803, 19.874], [3.748, 6.263, 19.461], [9.19, 2.409, 15.181], [8.988, 0.582, 23.453], [3.74, 8.596, 21.7], [0.239, 0.615, 21.501], [4.653, 3.493, 16.063], [7.6, 9.904, 15.174], [7.238, 5.875, 21.505], [3.102, 7.835, 14.209], [8.308, 0.946, 16.189], [8.99, 3.024, 23.513], [5.488, 5.834, 23.457], [8.962, 4.531, 16.132], [7.24, 1.878, 23.082], [0.252, 6.303, 19.472], [7.238, 8.596, 21.698], [1.988, 0.58, 23.451], [3.738, 1.874, 23.084], [8.957, 8.747, 18.148], [0.216, 2.44, 17.79], [0.317, 7.949, 17.978], [9.068, 4.339, 13.704], [6.956, 4.869, 17.654], [3.636, 2.476, 18.091], [7.822, 5.574, 13.317], [1.949, 7.332, 19.711], [6.71, 4.542, 14.817], [3.609, 7.834, 18.145], [7.79, 6.713, 14.719], [3.644, 8.906, 15.483], [3.472, 4.321, 15.762], [6.085, 10.254, 14.38], [2.005, 8.608, 18.16], [7.585, 5.761, 16.158], [8.925, 7.318, 19.664], [5.679, 3.142, 14.671], [2.182, 9.16, 16.442], [4.824, 6.466, 12.767], [7.227, 9.985, 17.863], [4.368, 10.338, 14.709], [8.967, 2.054, 19.612], [6.711, 4.813, 12.135], [6.44, 1.572, 14.978], [9.088, 3.745, 14.934]]}, "run_times": ["melt and quench of 2 cells with the learned potential PET-MAD, 64 runs (167 atoms): 2,628 to 5,734 s each on 4 vCPUs (AMD EPYC, Intel Xeon).", "r²SCAN relaxation, 127 runs (167 atoms): 89 to 947 s each on 16 vCPUs (AMD EPYC, Intel Xeon).", "HSE06 single point, 4 runs (167 atoms): 550 to 1,149 s each on 16 vCPUs (AMD EPYC, Intel Xeon)."]}